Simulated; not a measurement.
{"formula": "ZnSO4", "space_group": "F-43m", "property": "electric field gradients and quadrupole couplings", "method": {"name": "r²SCAN", "program": "dft", "known_error": "In our tests on 74 crystals, 83 quadrupole couplings of various elements lay typically 10% from the measured ones, and within 25% four times in five, though small ones can be far off."}, "notes": ["The gradients are for atoms at rest. Vzz is the tensor's principal value of largest size. A coupling is the size of eQVzz/h, for the isotope's tabulated quadrupole moment Q (Stone, IAEA, INDC(NDS)-0833, 2021).", "The remaining notes are on the crystal's structure and ground state.", "A real form can lie above another if it is made at high pressure or temperature. DFT can also misrank two forms, as r²SCAN puts rutile above anatase, and hcp Co above bcc.", "The gap in r²SCAN is typically 20 to 30% too narrow, by our tests."], "values": {"sites": {"Zn": {"Vzz_1e21_V_per_m2": 0.0}, "S": {"Vzz_1e21_V_per_m2": 0.0}, "O": {"Vzz_1e21_V_per_m2": 16.2, "asymmetry": 0.0, "Vzz_axis": "along ⟨111⟩ (towards a neighbouring S)", "isotope": "17O", "quadrupole_coupling_size_MHz": 10.0, "highest_NQR_line_MHz": 3.0}}}, "structure": {"cell": {"a": 7.789}, "sites": [["Zn", "4a", 0, 0, 0], ["S", "4c", 0.25, 0.25, 0.25], ["O", "16e", 0.1414, 0.1414, 0.1414]], "relaxed_in": "r²SCAN", "starting_structure": "a calculated one from the Materials Project"}, "ground_state": {"method": "r²SCAN", "program": "dft", "energy_above_hull_meV_per_atom": 97, "magnetic_order": "none"}, "notes_on_the_results": {"notes": ["Among the atoms of O, Vzz lies along 4 different directions.", "By Löwdin's projections, O's p orbital along the axis of Vzz holds 1.49 electrons, and the two across it 1.83 each on average. These counts move charge from anions to cations, so they compare only between sites with like neighbours, and to about 0.03 electron. In our tests such counts followed large changes of a gradient, but not always those of about 10%.", "The remaining notes are on the crystal's structure and ground state.", "The crystal lies 97 meV per atom above another structure of this formula, one built by analogy with a form of MgSO₄, in space group Cmcm."]}, "run_times": {"this_property": ["r²SCAN single point with electric field gradients (6 atoms, 7×7×7 k-mesh): 6 s on 4 vCPUs (Intel Xeon).", "r²SCAN single point (6 atoms, 7×7×7 k-mesh): 5 s on 4 vCPUs (AMD EPYC).", "Together these used 44 vCPU-seconds."]}}